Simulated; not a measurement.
{"formula": "TaCr3Pt12", "space_group": "P4/mmm", "property": "orbital make-up of the electronic states", "method": {"name": "r²SCAN, with Löwdin's projections of the states", "program": "our DFT code", "known_error": "In our tests on 61 crystals, our DFT code and VASP agreed within 0.05 eV on a centre and 1 point on a share nine times in ten, but another choice of orbitals often changes a share by 10 to 60% of itself, and typically moves a centre by 0.1 eV, or by 0.3 for an early metal's d and 0.7 for a metal's p."}, "notes": ["Our DFT code projects the states on free atoms' orbitals, made orthogonal by Löwdin's method, and our own script averages over energy, so counts and shares are approximate.", "A shell's centre is the mean energy of the middle 80% of its filled states, over all its element's atoms, and its marks are the means around their 10% and 90% points. Its count includes its share of the bonds, so a formally empty shell has one too.", "Energies are from the Fermi level, and states are counted down to −12 eV, or −17 for Ta 5d and Cr 3d. A shell may have gaps between its marks, so its centre is a mean and needn't be a level. Weight in a distant band can pull a mark far out, and the centre too.", "Densities of states are of both spins, and are converged to about 5%, except beside narrow peaks and in dips. Those at the Fermi level are averaged over about 0.1 eV, so beside a steep edge they take in its tail.", "The rest of the states lies in shells that aren't named, such as most elements' outer s, or in no orbital, as between the atoms. Most metals' empty p shells aren't projected on, so their neighbours' counts and shares take in part of that weight.", "These states are calculated without spin–orbit coupling, which would split Pt 5d and Ta 5d.", "The remaining notes are on the crystal's structure and ground state.", "r²SCAN puts the magnetic metals Cr, Fe and Co too low in energy beside many of their compounds, so one that has been made can seem unstable, most of all where that element is among its competing phases.", "r²SCAN can give a metal moments that are too large, or that the real one lacks, and can choose the wrong order."], "values": {"filled_shells": {"Ta 5d": {"electrons_per_atom": 3.8, "centre_eV": -4.21, "lower_mark_eV": -7.0, "upper_mark_eV": -1.1}, "Cr 3d": {"electrons_per_atom": 4.9, "centre_eV": -2.03, "lower_mark_eV": -5.2, "upper_mark_eV": -0.3}, "Pt 5d": {"electrons_per_atom": 8.9, "centre_eV": -3.74, "lower_mark_eV": -6.2, "upper_mark_eV": -1.1}}, "states_at_the_fermi_level_per_eV_per_atom": 1.05, "mean_states_per_eV_per_atom_in_ranges_from_the_fermi_level": {"−1.5 to 0 eV": 0.96, "−0.3 to 0 eV": 1.08, "0 to 0.3 eV": 0.78, "0 to 1.5 eV": 0.48}, "shares_at_the_fermi_level_percent": {"Pt 5d": 66, "Cr 3d": 27, "Ta 5d": 2, "the rest": 5}, "states_at_the_fermi_level_per_eV_per_atom_of_its_element": {"Ta 5d": 0.29, "Cr 3d": 1.52, "Pt 5d": 0.92}}, "structure": {"cell": {"a": 3.922, "c": 15.654}, "sites": [["Ta", "1a", 0, 0, 0], ["Cr", "1b", 0, 0, 0.5], ["Cr", "2g", 0, 0, 0.2563], ["Pt", "1c", 0.5, 0.5, 0], ["Pt", "1d", 0.5, 0.5, 0.5], ["Pt", "2h", 0.5, 0.5, 0.251], ["Pt", "4i", 0, 0.5, 0.1245], ["Pt", "4i", 0, 0.5, 0.3769]], "relaxed_in": "r²SCAN", "starting_structure": "a guess, made by putting other elements into another crystal's structure, and relaxing or resizing it with learned potentials"}, "ground_state": {"method": "r²SCAN", "program": "our DFT code", "energy_above_hull_meV_per_atom": 10, "magnetic_order": "ferromagnetic"}, "notes_on_the_results": {"notes": ["Within 1.5 eV of the Fermi level the density of states, per eV and atom and averaged over about 0.1 eV, is highest (1.10) at −0.10 eV. Within 1.5 eV of the Fermi level it is lowest (0.32) at +1.10 eV."]}, "run_times": {"this_property": ["Our DFT code, r²SCAN single point with density of states (16 atoms, 243 k-points, 1,445-point k-mesh for the density of states, spin-polarised): 1.8 min on 16 vCPUs (Intel Xeon)."]}}